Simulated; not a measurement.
{"formula": "Li2C2O4", "space_group": "P2_1/c", "property": "refractive index and optical absorption", "method": {"name": "r²SCAN by independent particles, moved to HSE06's gap, without excitons, local fields, phonons or spin–orbit coupling", "program": "dft", "known_error": "In our tests on 54 crystals with direct gaps over 1.2 eV, it missed the refractive index measured below the gap by 3% on average, while Abbe numbers were about a quarter too high, and absorption near the edge was often only half the measured."}, "notes": ["Local fields, which are strong in a molecule or a molecular ion, would lower the index most along its bonds, and can halve the birefringence, though they hardly changed a carbonate's.", "Coordinates of k are in the reciprocal axes of the conventional cell.", "The remaining notes are on the crystal's structure and ground state.", "The gap in r²SCAN is typically 20 to 30% too narrow, by our tests."], "structure": {"cell": {"a": 3.327, "b": 5.145, "c": 9.304, "beta": 104.84}, "sites": [["Li", "4e", 0.1396, 0.0226, 0.2097], ["C", "4e", 0.4037, 0.1343, 0.5096], ["O", "4e", 0.1514, 0.2252, 0.3976], ["O", "4e", 0.5126, 0.2354, 0.6368]], "relaxed_in": "r²SCAN", "starting_structure": "a calculated one from the Materials Project"}, "values": {"refractive_index_at_long_wavelengths": 1.62, "electronic_permittivity": 2.63, "refractive_index_at_589_nm": 1.64, "refractive_index_at_589_nm_by_polarisation": {"at 18° from a": 1.51, "along b": 1.56, "at 33° from c": 1.83}, "birefringence_at_long_wavelengths": 0.308, "birefringence_at_589_nm": 0.327, "abbe_number": 48, "onset_of_direct_absorption_at_1_per_μm_eV": 5.61, "onset_above_band_gap_eV": 0.27, "onset_of_direct_absorption_at_10_per_μm_eV": 6.06, "direct_absorption_at_589_nm_per_μm": 0, "efficiency_of_an_ideal_solar_cell_0.5_μm_thick_by_direct_absorption_percent": 0.0}, "ground_state": {"method": "r²SCAN", "program": "dft", "energy_above_hull_meV_per_atom": 59, "magnetic_order": "none"}, "notes_on_the_results": {"notes": ["Every transition is moved up by 1.33 eV, which makes the least direct gap 5.35 eV, as in HSE06. That is also its band gap.", "The transition across r²SCAN's least direct gap, at the zone-boundary point k = (0, 0.5, 0.5), is weak: its Kane energy 2|p|²/m is 0.01 eV, as a mean over polarisations. Several states lie at each end, and the Kane energy is summed over those at one end. The first transition at that point whose mean Kane energy is 1 eV or more lies 1.37 eV higher.", "Some polarisation reaches 1 per μm at 5.58 eV, and at 5.66 eV all of them do, a spread of 0.08 eV. The first polarisation lies nearly perpendicular to the ab plane and the last at 3° from a, 90° apart.", "Up to 12 eV, the mean ε₂, smoothed, has peaks of 2.6 at 6.8 eV, 1.8 at 7.7 eV, 2.1 at 9.6 eV and 3.1 at 10.4 eV.", "The onsets share the error of HSE06's gap. In our tests on crystals other than halides to which it gave 4 to 6 eV, HSE06 missed 14 measured band gaps by 0.4 eV on average, nearly always too narrow, and 28 edges of absorption by as much, either way."]}, "run_times": {"this_property": ["HSE06 single point with band energies (16 atoms, 36 k-points, bands at 7 k-points): 13 s on 16 vCPUs (AMD EPYC).", "r²SCAN single point with independent-particle optics, 2 runs (16 atoms, 112 k-points): 10 s (1 k-point for the optics, 25 empty bands) and 4.6 min (39 empty bands) on 4 vCPUs (AMD EPYC).", "Together these used 23 vCPU-minutes."]}}